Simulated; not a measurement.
{"formula": "SmCuSn", "space_group": "P6_3/mmc", "property": "Bader charges", "method": {"name": "r²SCAN, with Bader's analysis of the density", "program": "our DFT code", "known_error": "In our tests on ten compounds of lanthanides with 4f in the core, our DFT code's charge on the lanthanide was 0.03 to 0.08 e higher than VASP's, and no other element's differed by more."}, "notes": ["A Bader charge is not an oxidation state: in a salt it's usually smaller, and in an alloy it also counts how the atoms share the space.", "Our own script averages the atoms' charges, and gives any maximum of the density on a bond between two like atoms of a non-metal or metalloid to those atoms.", "Electrons between the atoms, as in an electride, count as an atom's unless the density has a maximum there.", "The values leave out spin–orbit coupling.", "The remaining notes are on the crystal's structure and ground state.", "A real form can lie above another if it is made at high pressure or temperature. DFT can also misrank two forms, as r²SCAN puts rutile above anatase, and hcp Co above bcc.", "Sm is calculated as trivalent, with its 4f electrons held in the core, so their moment and levels are left out. Its PAW file is pslibrary's, regenerated with an added f projector that was set by agreement with VASP.", "The ground state's values with spin–orbit coupling are our DFT code's without it, plus the changes that VASP finds in r²SCAN, since our DFT code can't add it with our PAW files that hold 4f electrons in the core."], "structure": {"cell": {"a": 4.498, "c": 7.825}, "sites": [["Sm", "2a", 0, 0, 0], ["Cu", "2c", "1/3", "2/3", 0.25], ["Sn", "2d", "1/3", "2/3", 0.75]], "relaxed_in": "r²SCAN", "starting_structure": "a calculated one from the Materials Project"}, "values": {"mean_charges_e": {"Sm": 1.53, "Cu": -0.51, "Sn": -1.02}, "mean_basin_volumes_Å3": {"Sm": 20.0, "Cu": 18.6, "Sn": 30.0}}, "ground_state": {"method": "r²SCAN", "program": "our DFT code", "energy_above_hull_meV_per_atom": 38, "magnetic_order_without_4f_moments": "none"}, "notes_on_the_results": {"notes": ["The remaining notes are on the crystal's structure and ground state.", "The crystal lies 38 meV per atom above another structure of this formula, one built by analogy with a form of SmAuSn, in space group F-43m."]}, "run_times": {"this_property": ["Our DFT code, r²SCAN single point with Bader charges (6 atoms, 847 k-points): 22 s on 4 vCPUs (AMD EPYC)."]}}